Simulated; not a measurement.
{"formula": "Sc2Co3Ru", "space_group": "R-3m", "property": "magnetic ground state among collinear orders", "method": {"name": "r²SCAN", "program": "dft", "known_error": "On metals of V to Ni other than oxides and halides in our tests, it told rightly whether a magnet has a net moment or is an antiferromagnet in 82 of 96, made strong magnets' net moments 14% too large on average, and gave moments to 13 of 22 that have no magnetic order. Its competing phases and elements may have used any of our builds. Put on one zero, their energies agreed within 0.13 meV per atom in nine of ten, but about one magnetic run in fifty ended in another state."}, "notes": ["The moments are spins alone, and a site's is that within a sphere whose radius is about 0.4 of its atom's shortest bond.", "Moments that are too large can reverse the polarisation's sign, as they do in iron.", "r²SCAN puts the magnetic metals Cr, Fe and Co too low in energy beside many of their compounds, so one that has been made can seem unstable, most of all where that element is among its competing phases.", "In our tests r²SCAN made most magnetic metals' net moments too large, a few by over half. A weak moment can be several times too large, and even a large one may not be real."], "caution": "Some of these results are doubtful; see the notes after them.", "values": {"magnetic_order": "ferromagnetic", "kind_of_order_is_decided_in_this_method": true, "net_moment_μB_per_formula_unit": 4.45, "magnetisation_T": 0.6, "site_moments_μB": {"Sc": -0.37, "Co": 1.71, "Ru": 0.9}, "spin_polarisation_at_fermi_level_percent": -54, "list_of_orders": [{"order": "parallel spins", "energy_meV_per_magnetic_atom": 0}, {"order": "spins opposed in 1/3 of the Co–Co pairs at 2.47 Å, 1/6 of the Co–Ru pairs at 2.50 Å and 1/3 of the Co–Co pairs at 4.34 Å (0.6 μB on Ru)", "energy_meV_per_magnetic_atom": 72}, {"order": "spins opposed in 2/3 of the Co–Co pairs at 2.47 Å, 1/3 of the Co–Ru pairs at 2.50 Å and 2/3 of the Co–Co pairs at 4.34 Å (0.2 μB on Ru)", "energy_meV_per_magnetic_atom": 82}]}, "structure": {"cell": {"a": 4.95, "c": 12.298}, "sites": [["Sc", "6c", 0, 0, 0.3748], ["Co", "9d", 0.5, 0, 0.5], ["Ru", "3a", 0, 0, 0]], "relaxed_in": "r²SCAN", "starting_structure": "a calculated one from the Alexandria database"}, "ground_state": {"method": "r²SCAN", "program": "dft", "energy_above_hull_meV_per_atom": 3}, "notes_on_the_results": {"notes": ["By their coarse meshes of k-points, the list's energies can be several meV off.", "The polarisation is averaged over about 0.1 eV, and is negative since it favours the minority spin.", "In a separate calculation of its elastic constants at 0 K, a strain lowered the structure's energy, so it came out mechanically unstable. These values are for it undistorted.", "The search of magnetic orders also led to another form, with space group C2/m and 14.52 Å³ per atom, which is 4 meV per atom lower. That form is ferromagnetic, with moments of up to 1.77 μB within atomic spheres.", "The opposed moments on Sc are too small to count in the order's name, and over 0.5 μB they would make it ferrimagnetic.", "This is the lowest state, but for one that is told of below, found from 12 collinear starts. The list's distances and energies, per Co or Ru atom, are from rougher runs with fewer k-points, on the structure relaxed from parallel spins. With the two compared states relaxed and with the full k-points, the best other state (spins opposed in 2/3 of the Co–Co pairs at 2.47 Å, 1/3 of Co–Ru at 2.50 Å and 2/3 of Co–Co at 4.34 Å) lies 55 meV per Co or Ru atom higher. The list leaves out further states, from +84 up.", "The best other state, which lay at +82 meV per Co or Ru atom in the rougher runs, has relaxed into a structure that differs from the ground state's by a strain of up to 4.8% and shifts of up to 0.02 Å. A start with parallel spins that is relaxed from there ends in another form, 4 meV per atom below the one whose results are given here. So the difference between the orders holds a change of structure, and isn't only a coupling of the spins.", "The ground state leaves out spin–orbit coupling, which is strong on Ru, and can change or remove the moments, and with them the order and any gap."]}}